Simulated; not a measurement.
{"formula": "Ba3CoSb2O9", "space_group": "P-3m1", "property": "band gap and magnetic moments under pressure", "method": {"name": "r²SCAN+U (U = 2.3 eV on Co), from cells of slightly less and more volume with the shape and atoms relaxed, at 0 K", "program": "dft", "known_error": "In our tests of r²SCAN on nine mostly stiff crystals without moments, the gap's dE/d ln V was on average 1.0 eV from the measured one and its dE/dP 7 meV per GPa, though a soft crystal's error per GPa can be many times that, and those tests say nothing of a magnet's slopes."}, "notes": ["The slopes leave out spin–orbit coupling, which can change them.", "The remaining notes are on the crystal's structure and ground state.", "In our tests on oxides, the gap in r²SCAN with a U missed measured ones by 0.5 eV on average, and was about as often too wide as too narrow.", "r²SCAN+U can choose the wrong magnetic order, or give one to a crystal that really has none."], "structure": {"cell": {"a": 5.777, "c": 7.121}, "sites": [["Ba", "1a", 0, 0, 0], ["Ba", "2d", "1/3", "2/3", 0.3447], ["Co", "1b", 0, 0, 0.5], ["Sb", "2d", "1/3", "2/3", 0.8283], ["O", "3e", 0.5, 0, 0], ["O", "6i", 0.1708, 0.8292, 0.6779]], "relaxed_in": "r²SCAN+U (U = 2.3 eV on Co)", "starting_structure": "a calculated one from the Alexandria database"}, "values": {"gap_slope_with_pressure_meV_per_GPa": 17.8, "gap_slope_with_log_volume_eV": -2.48, "least_direct_gap_slope_with_log_volume_eV": -2.47, "log_moment_slope_with_log_volume": 0.02, "hydrostatic_bulk_modulus_GPa": 140}, "ground_state": {"method": "r²SCAN+U", "program": "dft", "energy_above_hull_meV_per_atom": 0, "band_gap_eV": 0.8, "band_gap_with_spin_orbit_eV": 0.8, "magnetic_order": "antiferromagnetic"}, "notes_on_the_results": {"notes": ["With 2% less and more volume (steps of 0.02 in ln V), and the shape and atoms relaxed, in the same magnetic order, the pressure changes by +2.93 and −2.66 GPa, which is a bulk modulus of 140 GPa. Each 1% of volume changes a by 0.34% and c by 0.32%.", "The r²SCAN+U gap changes by +51 meV when squeezed and by −48 meV when stretched, so dE/d ln V is −2.48 eV and dE/dP is 17.8 meV per GPa.", "The least direct gap changes by +51 meV when squeezed and by −48 meV when stretched, so its dE/d ln V is −2.47 eV and its dE/dP is 17.7 meV per GPa.", "The integral of the spin density's size, which is 0.20 μB per atom, changes by −0.03% when squeezed and by +0.03% when stretched, so d ln m/d ln V is 0.02."]}, "run_times": {"this_property": ["r²SCAN+U relaxation in a fixed cell, 7 runs (30 atoms, 108 k-points, spin-polarised): from 86 s (2 steps) to 2.6 min (4 steps) on 16 vCPUs (AMD EPYC), summing to 14 min.", "r²SCAN+U single point with band energies, 3 runs (30 atoms, 108 k-points, bands at 50 k-points, spin-polarised): 47 to 54 s each on 16 vCPUs (AMD EPYC), summing to 2.5 min.", "Together these used 4.5 vCPU-hours."]}}